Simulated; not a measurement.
{"formula": "SrPtGeO5", "space_group": "C2/c", "property": "refractive index and optical absorption", "method": {"name": "r²SCAN by independent particles, moved to HSE06's gap, without excitons, local fields, phonons or spin–orbit coupling", "program": "dft", "known_error": "In our tests on 54 crystals with direct gaps over 1.2 eV, it missed the refractive index measured below the gap by 3% on average, while Abbe numbers were about a quarter too high, and absorption near the edge was often only half the measured."}, "notes": ["The onsets share the error of HSE06's gap. We have no test on such crystals, and in our tests on nine compounds of Pd, Pt or Ir without moments, none an oxide, fluoride or chloride, HSE06 missed the measured gap by 0.3 eV on average, either way.", "Coordinates of k are in the reciprocal axes of the conventional cell."], "caution": "Some of these results are doubtful; see the notes after them.", "values": {"refractive_index_at_long_wavelengths": 2.22, "electronic_permittivity": 4.91, "refractive_index_at_589_nm": 2.45, "refractive_index_at_589_nm_by_polarisation": {"at 7° from c": 2.37, "along b": 2.46, "nearly perpendicular to the bc plane": 2.5}, "birefringence_at_long_wavelengths": 0.056, "birefringence_at_589_nm": 0.127, "abbe_number": null, "onset_of_direct_absorption_at_1_per_μm_eV": 2.14, "onset_above_band_gap_eV": 0.36, "onset_of_direct_absorption_at_10_per_μm_eV": 3.82, "direct_absorption_at_589_nm_per_μm": 0.63, "efficiency_of_an_ideal_solar_cell_0.5_μm_thick_by_direct_absorption_percent": 17.4}, "structure": {"cell": {"a": 6.787, "b": 9.234, "c": 7.28, "beta": 115.48}, "sites": [["Sr", "4e", 0, 0.3403, 0.25], ["Pt", "4a", 0, 0, 0], ["Ge", "4e", 0, 0.6944, 0.25], ["O", "4e", 0, 0.085, 0.25], ["O", "8f", 0.1033, 0.2029, 0.6077], ["O", "8f", 0.1911, 0.4263, 0.9293]], "relaxed_in": "r²SCAN", "starting_structure": "a calculated one from the Alexandria database"}, "ground_state": {"method": "r²SCAN", "program": "dft", "energy_above_hull_meV_per_atom": 34, "magnetic_order": "none"}, "notes_on_the_results": {"notes": ["Every transition is moved up by 1.24 eV, which makes the least direct gap 1.82 eV, as in HSE06. The band gap in HSE06 is 1.78 eV, and without phonons nothing is absorbed between the two.", "The transition across r²SCAN's least direct gap, at the zone-boundary point k = (0, 1, 0), is forbidden or nearly so: its Kane energy 2|p|²/m is under 0.01 eV. No transition at that point up to 3.0 eV higher has a mean Kane energy of 1 eV.", "Direct absorption that is under 1 per μm, but can still matter in a thick piece, begins at the least direct gap of 1.82 eV.", "Some polarisation reaches 1 per μm at 2.11 eV, and at 2.40 eV all of them do, a spread of 0.29 eV. The first polarisation lies perpendicular to the bc plane and the last along c, 90° apart.", "Up to 9 eV, the mean ε₂, smoothed, has peaks of 6.5 at 4.4 eV and 4.8 at 6.0 eV.", "Light of 589 nm lies above the direct gap, so the index there is the real part of a complex one, which we haven't tested and which can change fast with the wavelength. The mean index rises by 0.0388 from 656 to 486 nm, for an Abbe number of 37.3, which doesn't count, since the crystal absorbs at or near those wavelengths.", "Sunlight (AM1.5G) offers 20.1 mA/cm² above the band gap of 1.78 eV, of which a film 500 nm thick on a mirror, with no reflection at its front, absorbs 12.8. With only the radiative loss of a perfect absorber with that gap, a film's efficiency would be 17.4%. That is as uncertain as the absorption near the edge.", "The shift exceeds the gap that it corrects, so the strength of the absorption near the edge is uncertain. If p, d or f levels of Pt form a band edge, spin–orbit coupling mixes them, which can brighten a weak or forbidden transition, though not one that parity forbids, and can shrink the spread between polarisations.", "Spin–orbit coupling, which is left out, widens the least direct gap by 0.13 eV, and may move the onsets by as much.", "The remaining notes are on the crystal's structure and ground state.", "In our tests on compounds of Rh, Ir, Pd, Pt or Au with oxygen or a halogen, so narrow a gap in r²SCAN was typically 45 to 65% narrower than HSE06's, which may itself be too wide."]}, "run_times": {"this_property": ["HSE06 single point with band energies (16 atoms, 84 k-points, bands at 8 k-points): 34 s on 16 vCPUs (AMD EPYC).", "r²SCAN single point with independent-particle optics, 2 runs (16 atoms, 180 k-points): 12 s (1 k-point for the optics, 41 empty bands) and 3.1 min (66 empty bands) on 16 vCPUs (AMD EPYC).", "Together these used 62 vCPU-minutes."]}}